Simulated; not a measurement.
{"formula": "Ge2SeS3", "space_group": "Cm", "property": "band gap", "method": {"name": "HSE06, without phonons or spin–orbit coupling, but for the values that name the coupling", "program": "dft", "known_error": "In our tests on 150 semiconductors to which it gave 1 to 4 eV, HSE06 missed the measured gap by 0.3 eV on average, and was up to about 1 eV too narrow in ionic ones."}, "notes": ["HSE06's band edges were sought on its k-mesh, at points where the ground state's bands lie at or near their edges, and where its own levels pointed to a narrower gap. So a place that symmetry doesn't fix is usually taken from those bands, and is only rough.", "Coordinates of k are in the reciprocal axes of the conventional cell."], "structure": {"cell": {"a": 10.683, "b": 5.924, "c": 6.086, "beta": 123.7}, "sites": [["Ge", "4b", 0, 0.2481, 0], ["Se", "2a", 0.367, 0, 0.6423], ["S", "2a", 0.1326, 0, 0.9322], ["S", "2a", 0.6236, 0, 0.3258], ["S", "2a", 0.8732, 0, 0.0812]], "relaxed_in": "r²SCAN+rVV10", "starting_structure": "a calculated one from the Open Quantum Materials Database"}, "values": {"band_gap_eV": 2.66, "gap_type": "indirect", "valence_top_at": "near k = (0.64, 0, −0.64)", "conduction_bottom_at": "zone-boundary point k = (1, 0, 0)", "least_direct_gap_eV": 2.77, "least_direct_gap_at": "zone-boundary point k = (1, 0, 0)", "band_gap_with_spin_orbit_eV": 2.66}, "ground_state": {"method": "r²SCAN+rVV10", "program": "dft", "energy_above_hull_meV_per_atom": 42, "band_gap_eV": 1.86, "magnetic_order": "none"}, "notes_on_the_results": {"notes": ["Spin–orbit coupling doesn't change the gap in r²SCAN on this structure, and so is taken not to change HSE06's."]}, "run_times": {"this_property": ["HSE06 single point with band energies (6 atoms, 60 k-points, bands at 3 k-points): 56 s on 16 vCPUs (AMD EPYC).", "r²SCAN single point, 2 runs (6 atoms): 5 s (60 k-points) and 12 s (240 k-points) on 4 vCPUs (AMD EPYC).", "r²SCAN single point with band energies, 3 runs (6 atoms, 60 k-points): from 7 s (bands at 10 k-points) to 16 s (bands at 117 k-points) on 4 vCPUs (AMD EPYC), summing to 31 s.", "r²SCAN+SOC single point with band energies (6 atoms, 60 k-points, with a search for the band edges): 35 s on 16 vCPUs (AMD EPYC).", "Together these used 27 vCPU-minutes.", "Of these, the runs added for a study of the band edges with spin–orbit coupling used 13 vCPU-minutes."]}}